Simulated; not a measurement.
{"formula": "Zr4PdZn3", "space_group": "P4/mmm", "property": "Bader charges", "method": {"name": "r²SCAN, with Bader's analysis of the density", "program": "our DFT code", "known_error": "In our tests on over 100 crystals, our DFT code's and VASP's mean charges of an element differed by 0.01 e in the median, and by about 0.3 e at most, in perchlorates, where our DFT code's match a calculation with all the electrons."}, "notes": ["Sites are numbered by element in the order of the structure's list, and are given only where an element's atoms differ by 0.05 e or more.", "A Bader charge is not an oxidation state: in a salt it's usually smaller, and in an alloy it also counts how the atoms share the space.", "Our own script averages the atoms' charges, and gives any maximum of the density on a bond between two like atoms of a non-metal or metalloid to those atoms.", "Electrons between the atoms, as in an electride, count as an atom's unless the density has a maximum there."], "caution": "The crystal's structure or ground state is in some doubt; see the notes after the results.", "values": {"mean_charges_e": {"Zr": 1.2, "Pd": -1.53, "Zn": -1.09}, "charges_of_unlike_sites_e": {"Zr1": 1.3, "Zr2": 1.1}, "mean_basin_volumes_Å3": {"Zr": 16.3, "Pd": 22.7, "Zn": 19.7}}, "structure": {"cell": {"a": 3.326, "c": 13.293}, "sites": [["Zr", "2g", 0, 0, 0.1259], ["Zr", "2g", 0, 0, 0.3755], ["Pd", "1c", 0.5, 0.5, 0], ["Zn", "1d", 0.5, 0.5, 0.5], ["Zn", "2h", 0.5, 0.5, 0.2515]], "relaxed_in": "r²SCAN", "starting_structure": "a calculated one from the Alexandria database"}, "ground_state": {"method": "r²SCAN", "program": "our DFT code", "energy_above_hull_meV_per_atom": 34, "magnetic_order": "ferromagnetic", "kind_of_order_is_decided_in_this_method": false}, "notes_on_the_results": {"notes": ["The remaining notes are on the crystal's structure and ground state.", "The magnetic order is undecided, since the lowest states are too close to rank with confidence. DFT often gives a metal weak moments that the real one lacks, so this one's may not be real."]}, "run_times": {"this_property": ["Our DFT code, r²SCAN single point with Bader charges (8 atoms, 676 k-points, spin-polarised): 83 s on 4 vCPUs (AMD EPYC)."]}}